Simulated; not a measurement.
{"formula": "C14H12O6S3", "space_group": "C2/c", "property": "electric field gradients and quadrupole couplings", "method": {"name": "r²SCAN+rVV10", "program": "dft", "known_error": "In our tests on 74 crystals, 83 quadrupole couplings of various elements lay typically 10% from the measured ones, and within 25% four times in five, though small ones can be far off."}, "notes": ["The gradients are for atoms at rest. Vzz is the tensor's principal value of largest size. A coupling is the size of eQVzz/h, for the isotope's tabulated quadrupole moment Q (Stone, IAEA, INDC(NDS)-0833, 2021). A site's number counts its element's sites in the structure's order.", "Our tests had no ²H. Where water or a CH₃, NH₃ or NH₄ group turns, a measured coupling is an average, and can be far smaller."], "caution": "Some of these results are doubtful; see the notes after them.", "values": {"sites": {"C1": {"Vzz_1e21_V_per_m2": -1.68, "asymmetry": 0.26}, "C2": {"Vzz_1e21_V_per_m2": -1.34, "asymmetry": 0.52}, "C3": {"Vzz_1e21_V_per_m2": 2.62, "asymmetry": 0.41}, "C4": {"Vzz_1e21_V_per_m2": -1.73, "asymmetry": 0.93}, "C5": {"Vzz_1e21_V_per_m2": 2.85, "asymmetry": 0.99}, "C6": {"Vzz_1e21_V_per_m2": 0.7, "asymmetry": 0.18}, "C7": {"Vzz_1e21_V_per_m2": 5.17, "asymmetry": 0.06}, "H1": {"Vzz_1e21_V_per_m2": 2.88, "asymmetry": 0.04, "isotope": "2H", "quadrupole_coupling_size_MHz": 0.199, "highest_NQR_line_MHz": 0.151}, "H2": {"Vzz_1e21_V_per_m2": 2.81, "asymmetry": 0.03, "isotope": "2H", "quadrupole_coupling_size_MHz": 0.194, "highest_NQR_line_MHz": 0.147}, "H3": {"Vzz_1e21_V_per_m2": 2.85, "asymmetry": 0.01, "isotope": "2H", "quadrupole_coupling_size_MHz": 0.197, "highest_NQR_line_MHz": 0.148}, "H4": {"Vzz_1e21_V_per_m2": 2.68, "asymmetry": 0.09, "isotope": "2H", "quadrupole_coupling_size_MHz": 0.186, "highest_NQR_line_MHz": 0.143}, "H5": {"Vzz_1e21_V_per_m2": 2.76, "asymmetry": 0.03, "isotope": "2H", "quadrupole_coupling_size_MHz": 0.191, "highest_NQR_line_MHz": 0.144}, "H6": {"Vzz_1e21_V_per_m2": 2.67, "asymmetry": 0.09, "isotope": "2H", "quadrupole_coupling_size_MHz": 0.185, "highest_NQR_line_MHz": 0.143}, "O1": {"Vzz_1e21_V_per_m2": 11.9, "asymmetry": 0.13, "Vzz_axis": "towards a neighbouring S", "isotope": "17O", "quadrupole_coupling_size_MHz": 7.34, "highest_NQR_line_MHz": 2.19}, "O2": {"Vzz_1e21_V_per_m2": 14.8, "asymmetry": 0.43, "Vzz_axis": "at 33° to its shortest bond (to C)", "isotope": "17O", "quadrupole_coupling_size_MHz": 9.18, "highest_NQR_line_MHz": 2.66}, "O3": {"Vzz_1e21_V_per_m2": -14.5, "asymmetry": 0.08, "Vzz_axis": "at 90° to its shortest bond (to C)", "isotope": "17O", "quadrupole_coupling_size_MHz": 8.95, "highest_NQR_line_MHz": 2.68}, "S1": {"Vzz_1e21_V_per_m2": -1.1, "asymmetry": 0.51, "isotope": "33S", "quadrupole_coupling_size_MHz": 1.85, "highest_NQR_line_MHz": 0.966}, "S2": {"Vzz_1e21_V_per_m2": 16.7, "asymmetry": 0.47, "isotope": "33S", "quadrupole_coupling_size_MHz": 28.0, "highest_NQR_line_MHz": 14.5}}}, "structure": {"cell": {"a": 24.774, "b": 7.072, "c": 8.529, "beta": 103.97}, "sites": [["C", "8f", 0.0235, 0.019, 0.3183], ["C", "8f", 0.0408, 0.1988, 0.3739], ["C", "8f", 0.0874, 0.2005, 0.504], ["C", "8f", 0.105, 0.0178, 0.5467], ["C", "8f", 0.1519, 0.0356, 0.1797], ["C", "8f", 0.1922, 0.4955, 0.3546], ["C", "8f", 0.1989, 0.2862, 0.3369], ["H", "8f", 0.1071, 0.3241, 0.5677], ["H", "8f", 0.1521, 0.4699, 0.8793], ["H", "8f", 0.1952, 0.4304, 0.7451], ["H", "8f", 0.1958, 0.2072, 0.4443], ["H", "8f", 0.2251, 0.4509, 0.954], ["H", "8f", 0.2383, 0.2516, 0.3081], ["O", "8f", 0.0352, 0.4807, 0.1698], ["O", "8f", 0.1543, 0.2225, 0.2034], ["O", "8f", 0.1841, 0.0776, 0.7592], ["S", "4e", 0, 0.3746, 0.25], ["S", "8f", 0.0644, 0.1516, 0.9268]], "relaxed_in": "r²SCAN+rVV10", "starting_structure": "a measured one from the Crystallography Open Database"}, "ground_state": {"method": "r²SCAN+rVV10", "program": "dft", "energy_above_hull_meV_per_atom": 260, "magnetic_order": "none"}, "notes_on_the_results": {"notes": ["By Löwdin's projections, O1's p orbital along the axis of Vzz holds 1.45 electrons, and the two across it 1.74 each on average; O2's p orbital along the axis of Vzz holds 1.28 electrons, and the two across it 1.70 each on average; O3's p orbital along the axis of Vzz holds 1.81 electrons, and the two across it 1.48 each on average. These counts move charge from anions to cations, so they compare only between sites with like neighbours, and to about 0.03 electron. In our tests such counts followed large changes of a gradient, but not always those of about 10%.", "Where the asymmetry is near 1, Vzz's sign and axis say little.", "The remaining notes are on the crystal's structure and ground state.", "In our tests on crystals of molecules, so narrow a gap in r²SCAN+rVV10 was typically 25 to 40% narrower than HSE06's, which may itself be too narrow."]}, "run_times": {"this_property": ["r²SCAN+rVV10 single point with electric field gradients (70 atoms, 64 k-points): 40 s on 16 vCPUs (Intel Xeon).", "r²SCAN+rVV10 single point (70 atoms, 64 k-points): 40 s on 16 vCPUs (AMD EPYC).", "Together these used 21 vCPU-minutes."]}}